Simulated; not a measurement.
{"formula": "Sc2V4Ga3C3", "space_group": "C2/c", "property": "plasma frequency and Fermi velocity", "method": {"name": "r²SCAN", "program": "The DFT code and BoltzTraP2 26.3.1", "known_error": "In our tests on 28 metals, its plasma frequencies missed the measured ones by 13% in the median and were mostly too high, most of all in the magnets Fe and FeSn, at 1.7 and 2.6 times the measured."}, "notes": ["BoltzTraP2 interpolated the bands from 1469 irreducible k-points. The sums over the Fermi surface are at 300 K, without spin–orbit coupling. The plasma frequency is Drude's, unscreened. All electrons are taken to have one mean free path λ, which isn't calculated. Correlations that make electrons heavier are left out.", "These are the figures of the magnetic order that is given, and can change much with that order."], "caution": "The crystal's structure or ground state is in some doubt; see the notes after the results.", "values": {"plasma_frequency_eV": 1.96, "rms_fermi_velocity_1e5_m_per_s": 1.86, "resistivity_times_mean_free_path_1e-16_ohm_m2": 26.2, "lowest_plasma_frequency_eV": 1.58, "highest_plasma_frequency_eV": 2.32, "resistivity_times_mean_free_path_along_best_axis_1e-16_ohm_m2": 19.4, "resistivity_times_mean_free_path_along_worst_axis_1e-16_ohm_m2": 37.8, "spin_polarisation_of_current_percent": 4}, "structure": {"cell": {"a": 9.124, "b": 5.259, "c": 13.358, "beta": 103.55}, "sites": [["Sc", "8f", 0.0405, 0.0793, 0.8887], ["V", "8f", 0.1098, 0.4049, 0.0766], ["V", "8f", 0.2298, 0.4224, 0.4235], ["Ga", "4e", 0, 0.4419, 0.25], ["Ga", "8f", 0.2378, 0.1518, 0.2522], ["C", "4c", 0.25, 0.25, 0], ["C", "8f", 0.0866, 0.26, 0.4999]], "relaxed_in": "r²SCAN", "starting_structure": "a calculated one from the Open Quantum Materials Database"}, "ground_state": {"method": "r²SCAN", "program": "dft", "energy_above_hull_meV_per_atom": 0, "magnetic_order": "ferromagnetic", "kind_of_order_is_decided_in_this_method": false}, "notes_on_the_results": {"notes": ["The plasma frequency is 2.32 eV at 5° from a, 1.91 along b and 1.58 at 5° from the normal to the ab plane, with a root mean square of 1.96.", "The resistivity times λ is 19.4 × 10⁻¹⁶ Ω m² at 8° from a, 27.2 along b and 37.8 at 8° from the normal to the ab plane, with a harmonic mean of 26.2.", "The mean plasma frequency is 1.41 eV for the majority spin and 1.36 eV for the minority spin, which add in squares. In these sums the two spins have 0.33 and 0.22 states per eV and atom, with root-mean-square velocities of 1.72 and 2.06 × 10⁵ m/s. With one relaxation time, the current's spin polarisation is 4%, in favour of the majority spin.", "The remaining notes are on the crystal's structure and ground state.", "The magnetic order is undecided, since the lowest states are too close to rank with confidence. DFT often gives a metal weak moments that the real one lacks, so this one's may not be real."]}, "run_times": {"this_property": ["r²SCAN single point with band energies, 10 runs (24 atoms, 300 k-points, spin-polarised): from 65 s (bands at 198 k-points) to 4.0 min (bands at 320 k-points) on 16 vCPUs, summing to 23 min.", "BoltzTraP2, band interpolation and Boltzmann transport, 4 runs (24 atoms): from 4 s (20 bands, 198 irreducible k-points) to 13 s (21 bands, 1,469 irreducible k-points) on 4 vCPUs, summing to 34 s.", "Together these used 6.1 vCPU-hours."]}}